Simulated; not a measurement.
{"formula": "Li3CeY2Te6", "space_group": "C2/m", "property": "magnetic ordering temperature, exchange couplings and magnons", "method": {"name": "r²SCAN+rVV10 fit to collinear orders' energies, with a classical Monte Carlo", "program": "The DFT code and UppASD 6.0.2", "known_error": "Our tests had too few crystals with such spins to give its error."}, "notes": ["These values belong to the calculated collinear order, which may well not be the real one, and another order would have others.", "The couplings are from the energies of collinear orders, with the relaxed crystal held. 10 runs were made, in cells of up to 24 atoms. The k-meshes have 30 to 32 points.", "The Curie–Weiss temperature is much rougher than an ordering temperature, and can have the wrong sign where couplings compete.", "With the same couplings, quantum spins S would have mean-field and Curie–Weiss temperatures (S + 1)/S times as large as these classical ones.", "The remaining notes are on the crystal's structure and ground state.", "r²SCAN leaves the 4f electron of trivalent Ce at the Fermi level, which can make an insulator a metal. A partly filled 4f shell has several states in r²SCAN, and a calculation can end in one that is up to 0.1 eV per atom above the lowest.", "Beside the open 4f shell of trivalent Ce, Eu or Yb, the gap in r²SCAN+rVV10 usually opens at the 4f levels, and was 4 to 8 times too narrow in our tests on five oxides.", "r²SCAN+rVV10 can choose the wrong magnetic order, or give one to a crystal that really has none."], "caution": "Some of these results are doubtful; see the notes after them.", "values": {"curie_temperature_K": null}, "structure": {"cell": {"a": 7.589, "b": 13.146, "c": 7.467, "beta": 109.81}, "sites": [["Li", "2a", 0, 0, 0], ["Li", "4g", 0, 0.3337, 0], ["Ce", "2d", 0, 0.5, 0.5], ["Y", "4h", 0, 0.1668, 0.5], ["Te", "4i", 0.2436, 0, 0.7582], ["Te", "8j", 0.243, 0.1712, 0.2428]], "relaxed_in": "r²SCAN+rVV10", "starting_structure": "a calculated one from the Alexandria database"}, "ground_state": {"method": "r²SCAN+rVV10", "program": "dft", "energy_above_hull_meV_per_atom": 7, "magnetic_order": "ferromagnetic", "kind_of_order_is_decided_in_this_method": false}, "notes_on_the_results": {"notes": ["Those differ slightly, which adds to the error of any difference between the runs, and can by itself fail a check.", "The fit is too poor for any of the figures below to be given as a value. Such a misfit comes from couplings of more than two spins, from orbitals that are filled differently in different orders, or from longer couplings than could be fitted.", "They are fitted to E = −Σ J e·e over pairs of unit vectors, so a positive J favours parallel spins. There are 4 couplings, out to 8.7 Å, which take in those of longer bonds. Of the couplings, 2 are too small to tell from none, and taken as none. The fit misses the energies by 0.02 meV per spin, where those energies span 0.13 meV per spin. The spins are Ce 1.0 μB, by the orders' net moments. Spin–orbit coupling is left out, and the functional describes the f moments of Ce badly, so what follows may be far from the truth.", "The chief couplings in meV, each with the first atom's number of such neighbours: Ce–Ce +0.02 (4 at 7.59 Å), −0.04 (2 at 8.66 Å).", "All of one atom's couplings add up to: Ce −0.01 meV.", "Cooled in UppASD, the model ends in another collinear order, 0.07 meV per spin below this order. In that state the Ce–Ce pairs at 8.66 Å that are parallel in this order have a mean cosine of −1.00.", "In a classical Monte Carlo (UppASD) the cooled state orders at 0.36 K, against 0.53 K in mean field. That state isn't the collinear order that was calculated. The order's stiffness depends on distant couplings, which stand in for all longer ones, so the Monte Carlo's figure is rough. The Curie–Weiss temperature is −0.03 K for these classical spins.", "The remaining notes are on the crystal's structure and ground state.", "The magnetic order is undecided, since the lowest states are too close to rank with confidence. The spins lie 7.5 Å or more apart and hardly couple, so they would be paramagnetic at all but the lowest temperatures."]}, "run_times": {"this_property": ["r²SCAN+rVV10 single point, 6 runs (24 atoms, spin-polarised): from 68 s to 1.9 min (both of those: 30 k-points) on 16 vCPUs (Intel Xeon), summing to 9.8 min.", "r²SCAN+rVV10 single point, 4 runs (24 atoms, 32 k-points, spin-polarised): 35 to 68 s each on 16 vCPUs (Intel Xeon), summing to 3.4 min.", "UppASD, classical Heisenberg Monte Carlo temperature scan with the model's ground state (1 spin and 3 couplings per cell, supercells of some thousands of spins): 29 s on 16 vCPUs (AMD EPYC).", "Together these used 3.7 vCPU-hours."]}}